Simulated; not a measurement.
{"formula": "Ba2FeSe3", "space_group": "Pnma", "property": "electric field gradients and quadrupole couplings", "method": {"name": "r²SCAN+rVV10", "program": "dft", "known_error": "In our tests on 74 crystals, none a known magnet or with a U, 83 quadrupole couplings lay typically 10% from the measured ones, but small ones can be far off, and in four salts with nearly degenerate d orbitals Fe's Mössbauer splittings were mostly 1.6 to 3 times too large."}, "notes": ["The gradients are for atoms at rest. Vzz is the tensor's principal value of largest size. A coupling is the size of eQVzz/h, for the isotope's tabulated quadrupole moment Q (Stone, IAEA, INDC(NDS)-0833, 2021). A site's number counts its element's sites in the structure's order.", "The gradients are those of the magnetic state, whose order, uneven filling of the orbitals or slight distortion can give a site a gradient or an asymmetry that the structure's symmetry forbids. Where it makes a site's atoms differ, the largest is given. An NQR line leaves out the hyperfine field of that order, which would split it.", "The remaining notes are on the crystal's structure and ground state.", "r²SCAN's large moments can open a gap in a chalcogenide or pnictide of Fe, Co or Ni that is really a metal, as FeSe is, though a real gap may also be over twice as wide.", "r²SCAN+rVV10 can choose the wrong magnetic order, or give one to a crystal that really has none."], "values": {"sites": {"Ba1": {"Vzz_1e21_V_per_m2": -5.66, "asymmetry": 0.36, "Vzz_axis": "along b", "isotope": "137Ba", "quadrupole_coupling_size_MHz": 32.3, "highest_NQR_line_MHz": 16.5}, "Ba2": {"Vzz_1e21_V_per_m2": -5.33, "asymmetry": 0.06, "Vzz_axis": "at 44° to its shortest bond (to Se)", "isotope": "137Ba", "quadrupole_coupling_size_MHz": 30.4, "highest_NQR_line_MHz": 15.2}, "Fe": {"Vzz_1e21_V_per_m2": -13.9, "asymmetry": 0.06}, "Se1": {"Vzz_1e21_V_per_m2": 7.6, "asymmetry": 0.52}, "Se2": {"Vzz_1e21_V_per_m2": 7.58, "asymmetry": 0.05}, "Se3": {"Vzz_1e21_V_per_m2": 9.09, "asymmetry": 0.59}}}, "structure": {"cell": {"a": 8.944, "b": 4.454, "c": 17.68}, "sites": [["Ba", "4c", 0.0896, 0.25, 0.2091], ["Ba", "4c", 0.2537, 0.25, 0.9537], ["Fe", "4c", 0.1287, 0.25, 0.6346], ["Se", "4c", 0.1744, 0.25, 0.7721], ["Se", "4c", 0.3691, 0.25, 0.5684], ["Se", "4c", 0.4907, 0.25, 0.1049]], "relaxed_in": "r²SCAN+rVV10", "starting_structure": "a calculated one from the Open Quantum Materials Database"}, "ground_state": {"method": "r²SCAN+rVV10", "program": "dft", "energy_above_hull_meV_per_atom": 21, "magnetic_order": "antiferromagnetic"}, "notes_on_the_results": {"notes": ["The remaining notes are on the crystal's structure and ground state.", "Another structure of this formula, one from the Materials Project in space group Pnma too but with its atoms arranged differently, lies 5 meV per atom below the crystal."]}, "run_times": {"this_property": ["r²SCAN+rVV10 single point with electric field gradients (48 atoms, 36 k-points, spin-polarised): 12 min on 16 vCPUs (Intel Xeon)."]}}